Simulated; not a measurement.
{"formula": "Ca2In8Bi", "space_group": "P4/mmm", "property": "Bader charges", "method": {"name": "r²SCAN, with Bader's analysis of the density", "program": "our DFT code", "known_error": "In our tests on over 100 crystals, our DFT code's and VASP's mean charges of an element differed by 0.01 e in the median, and by about 0.3 e at most, in perchlorates, where our DFT code's match a calculation with all the electrons."}, "notes": ["Sites are numbered by element in the order of the structure's list, and are given only where an element's atoms differ by 0.05 e or more.", "A Bader charge is not an oxidation state: in a salt it's usually smaller, and in an alloy it also counts how the atoms share the space.", "Our own script averages the atoms' charges, and gives any maximum of the density on a bond between two like atoms of a non-metal or metalloid to those atoms.", "Electrons between the atoms, as in an electride, count as an atom's unless the density has a maximum there.", "The values leave out spin–orbit coupling."], "values": {"mean_charges_e": {"Ca": 1.3, "In": -0.3, "Bi": -0.23}, "charges_of_unlike_sites_e": {"In1": -0.42, "In2": -0.47, "In3": -0.15}, "mean_basin_volumes_Å3": {"Ca": 14.5, "In": 29.7, "Bi": 37.8}}, "structure": {"cell": {"a": 4.664, "c": 13.99}, "sites": [["Ca", "2g", 0, 0, 0.3324], ["In", "2e", 0, 0.5, 0.5], ["In", "2h", 0.5, 0.5, 0.3304], ["In", "4i", 0, 0.5, 0.1631], ["Bi", "1a", 0, 0, 0]], "relaxed_in": "r²SCAN", "starting_structure": "a calculated one from the Alexandria database"}, "ground_state": {"method": "r²SCAN", "program": "our DFT code", "energy_above_hull_meV_per_atom": 91, "magnetic_order": "none"}, "run_times": {"this_property": ["Our DFT code, r²SCAN single point with Bader charges (11 atoms, 288 k-points): 41 s on 4 vCPUs (Intel Xeon)."]}}